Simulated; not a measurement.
{"material": "amorphous As₃₉Te₃₃Se₂₈", "family": "selector and phase-change alloys", "design": {"base": "Se", "second": "Te", "second_percent": 33, "third": "As", "third_percent": 39, "fourth": null, "fourth_percent": 0}, "nominal_atomic_percent": {"As": 39.0, "Se": 28.0, "Te": 33.0}, "method": "One cell of this glass, which learned potentials quenched from the melt and DFT then relaxed. One cell's values scatter about the glass's. The melts were cooled under a load, which was chosen to bring six trial glasses near their measured densities. So fast a quench leaves more disorder than a real glass has, and the composition may really crystallise or unmix. VASP then calculated the cells in r²SCAN+rVV10 at one k-point, without spin. A cell counts as relaxed if no force is over 0.15 eV/Å. A learned potential proposes how the ions follow a strain or a field, and directions in which it slides are pinned. That can leave one cell's modulus a fifth too high. The moduli are Voigt's averages, an upper bound. Neighbours are counted within 0.4 Å of the sum of their covalent radii but not across four-membered rings, and their means are over the atoms. The mean bond length averages each kind of bond's median. The formation energy is from the elements' crystals and molecules, whose runs had their own cutoff and k-meshes, with no correction. The electrons' responses are plain r²SCAN's. The spectrum is of independent electrons on a finer mesh, with the empty bands raised by HSE06's shift. Tauc's line is fitted where α is 100,000 to 400,000 per cm. The index is at 1550 nm, from that spectrum alone. The index leaves out the defects' absorption, below the Tauc gap or under 0.25 eV in r²SCAN. A nearly gapless cell's index can be a fifth from the others'.", "check_against_measurements": {"summary": "Against measurements on chalcogenide films and glasses, this method's mean error, and its root-mean-square error in a change, were: density 3% low and 4% (32 cases, and 1 with no value); Young's modulus 14% low and 20% (32 cases); index 7% high and 11% (18 cases); dielectric constant κ 4% high and 24% (8 cases, and 2 with no value); Tauc gap 22% low and 29% (27 cases). Over amorphous materials of all sorts, they were 1% high and 2% for 50 bond lengths, and 1% high and 13% for 53 coordination numbers. Between like materials the Tauc gap did no better than predicting no change. There were too few cases to judge dielectric constant κ. No formation energy or thermal conductivity was compared.", "properties": {"density": {"bar": "met", "least_change_taken_as_resolved": "10%"}, "Young's modulus": {"bar": "missed, with an error in a change of 20%, against a bar of 13% and 44% for predicting no change", "least_change_taken_as_resolved": "22%"}, "refractive index": {"bar": "missed, with an error in a change of 11%, against a bar of 3.5% and 22% for predicting no change", "least_change_taken_as_resolved": "13%"}, "mean bond length": {"bar": "missed, with an error in a change of 2.7% among films, against a bar of 2% and 22% for predicting no change", "least_change_taken_as_resolved": "4%"}, "mean coordination number": {"bar": "missed, with an error in a change of 13% (15% among films), against a bar of 10% and 69% for predicting no change", "least_change_taken_as_resolved": "17%"}}, "failed": {"Tauc gap, between like materials": "an error in a change of 29%, against a bar of 9% and 24% for predicting no change"}}, "atoms_in_the_cell": {"As": 38, "Se": 27, "Te": 32}, "density_g_per_cm3": 4.904, "youngs_modulus_gpa": 17.279, "mean_coordination": 2.454, "mean_bond_length_angstrom": 2.555, "formation_energy_ev_per_atom": 0.049, "bulk_modulus_gpa": 13.209, "shear_modulus_gpa": 6.739, "failures": [], "structure_from_the_learned_potential": {"cubic_cell_side_angstrom": 14.433, "positions_angstrom": {"As": [[10.491, 13.339, 5.615], [10.927, 9.106, 10.024], [8.204, 12.55, 5.157], [13.454, 4.46, 11.888], [6.487, 3.916, 0.128], [1.972, 2.169, 12.125], [5.44, 10.118, 12.254], [5.568, 2.373, 11.269], [12.037, 6.099, 4.242], [6.349, 4.763, 2.476], [2.768, 12.306, 9.984], [13.821, 11.679, 11.364], [11.381, 5.451, 10.892], [8.914, 6.774, 13.85], [8.76, 1.143, 13.226], [6.003, 8.456, 2.984], [8.951, 12.018, 2.857], [11.092, 13.264, 3.164], [7.189, 3.711, 7.492], [3.251, 9.304, 6.78], [0.664, 3.932, 0.418], [13.531, 2.026, 9.553], [9.114, 4.381, 4.617], [0.564, 0.874, 5.338], [3.818, 5.806, 7.288], [0.635, 3.82, 2.897], [5.513, 4.918, 8.888], [12.231, 10.1, 2.316], [7.173, 10.646, 14.033], [5.16, 7.774, 6.49], [2.934, 4.841, 0.13], [8.906, 4.396, 0.067], [3.545, 13.543, 6.053], [8.272, 10.689, 6.756], [12.196, 13.07, 14.192], [12.86, 9.038, 13.354], [11.863, 2.288, 6.399], [3.408, 9.076, 9.208]], "Se": [[10.02, 0.887, 2.572], [5.918, 6.798, 1.242], [1.548, 1.722, 0.031], [0.969, 13.468, 11.071], [10.45, 11.503, 14.431], [11.334, 2.54, 8.754], [6.366, 12.825, 0.051], [11.202, 6.47, 13.087], [13.122, 0.199, 6.677], [10.799, 5.285, 6.146], [8.979, 3.33, 12.268], [1.391, 10.41, 9.298], [2.28, 13.923, 8.057], [3.34, 10.896, 12.658], [9.684, 1.128, 5.991], [9.343, 5.964, 2.897], [2.975, 4.403, 12.189], [2.41, 6.878, 8.963], [7.184, 5.325, 5.758], [12.631, 8.064, 1.105], [4.361, 7.312, 4.278], [0.142, 4.215, 9.75], [9.342, 8.043, 8.585], [4.244, 2.905, 9.308], [12.06, 13.296, 11.79], [6.959, 1.56, 0.377], [12.794, 2.111, 11.872]], "Te": [[14.168, 0.897, 2.866], [0.93, 6.53, 3.047], [9.65, 12.206, 8.558], [5.207, 7.47, 12.116], [1.187, 12.593, 5.332], [0.101, 11.055, 13.898], [0.938, 12.531, 2.564], [4.142, 1.473, 2.774], [12.871, 7.33, 9.723], [7.777, 6.869, 11.46], [12.064, 10.899, 8.457], [9.832, 8.741, 6.049], [8.821, 11.498, 12.158], [3.872, 4.147, 3.4], [4.013, 0.44, 12.031], [14.361, 6.219, 5.737], [6.593, 1.285, 4.076], [5.517, 1.767, 6.621], [11.078, 1.318, 0.28], [7.573, 1.004, 10.178], [0.372, 7.533, 12.268], [4.293, 9.935, 1.551], [2.114, 7.351, 0.166], [5.371, 12.328, 2.384], [12.412, 3.845, 2.954], [9.731, 9.514, 3.013], [6.287, 13.54, 8.654], [6.711, 10.965, 10.045], [0.616, 3.646, 6.423], [13.361, 9.616, 4.656], [1.39, 9.738, 3.299], [4.905, 11.289, 6.271]]}}, "structure_relaxed_by_dft": {"cubic_cell_side_angstrom": 14.531, "positions_angstrom": {"As": [[10.437, 13.445, 5.727], [10.564, 8.803, 10.083], [8.165, 12.646, 5.143], [13.436, 4.513, 11.974], [6.603, 3.888, 0.136], [2.12, 2.241, 12.255], [5.566, 10.314, 12.278], [5.667, 2.517, 11.318], [12.265, 6.105, 4.196], [6.374, 4.746, 2.471], [2.83, 12.425, 10.056], [14.019, 11.952, 11.455], [11.291, 5.342, 10.98], [8.964, 6.788, 13.964], [8.825, 1.099, 13.441], [6.014, 8.411, 2.996], [9.068, 12.185, 2.854], [11.226, 13.333, 3.302], [7.241, 3.705, 7.457], [3.273, 9.415, 6.893], [0.707, 3.996, 0.383], [13.606, 2.052, 9.67], [9.235, 4.528, 4.523], [0.501, 0.782, 5.406], [3.836, 5.911, 7.367], [0.747, 3.918, 2.883], [5.614, 4.97, 8.886], [12.349, 10.192, 2.258], [7.26, 10.749, 14.106], [5.18, 7.871, 6.547], [2.933, 5.032, 0.106], [9.019, 4.426, 0.169], [3.372, 13.617, 6.129], [8.197, 10.718, 6.685], [12.314, 13.231, 14.324], [12.916, 9.15, 13.3], [11.913, 2.278, 6.502], [3.478, 9.18, 9.331]], "Se": [[10.215, 0.889, 2.694], [5.852, 6.761, 1.235], [1.733, 1.825, 0.076], [1.178, 13.669, 11.318], [10.557, 11.706, 0.093], [11.378, 2.49, 8.884], [6.44, 12.909, 0.133], [11.215, 6.53, 13.127], [13.085, 0.17, 6.701], [10.886, 5.444, 6.083], [9.069, 3.259, 12.469], [1.439, 10.49, 9.491], [2.201, 14.029, 8.189], [3.468, 11.063, 12.726], [9.698, 1.179, 5.995], [9.384, 6.166, 2.853], [3.099, 4.472, 12.275], [2.475, 6.97, 9.084], [7.222, 5.295, 5.714], [12.738, 8.187, 0.979], [4.359, 7.316, 4.347], [0.089, 4.271, 9.872], [8.935, 7.999, 8.488], [4.295, 3.01, 9.359], [12.169, 13.468, 11.923], [7.116, 1.559, 0.576], [12.931, 2.12, 12.002]], "Te": [[14.28, 0.853, 2.953], [0.918, 6.563, 2.857], [9.535, 12.217, 8.544], [5.314, 7.677, 12.271], [1.101, 12.52, 5.311], [0.096, 11.113, 13.893], [1.054, 12.627, 2.589], [4.245, 1.346, 2.84], [12.594, 7.182, 9.591], [7.777, 6.716, 11.601], [11.818, 10.699, 8.749], [9.765, 8.726, 6.096], [8.95, 11.614, 12.282], [3.913, 4.024, 3.331], [4.207, 0.544, 12.165], [0.028, 6.208, 5.644], [6.703, 1.288, 4.149], [5.535, 1.736, 6.655], [11.169, 1.278, 0.336], [7.66, 1.125, 10.214], [0.28, 7.574, 12.217], [4.354, 9.968, 1.607], [2.117, 7.547, 14.378], [5.546, 12.289, 2.479], [12.647, 3.699, 3.098], [9.852, 9.658, 3.01], [6.337, 13.818, 8.664], [6.982, 11.169, 10.107], [0.71, 3.593, 6.242], [13.479, 9.534, 4.566], [1.498, 9.764, 3.446], [4.864, 11.466, 6.425]]}}, "run_times": ["melt and quench on a learned NEP in LAMMPS, and an anneal on PET-MAD-S 1.6, 6 runs (97 to 103 atoms): 663 to 1,206 s each on 4 vCPUs (AMD EPYC, Intel Xeon).", "r²SCAN+rVV10 relaxation in VASP, 6 runs (97 to 103 atoms): 473 to 1,652 s each on 16 vCPUs (AMD EPYC, Intel Xeon).", "r²SCAN response to a field in VASP (97 atoms): 2,195 s on 16 vCPUs (AMD EPYC).", "r²SCAN+rVV10 force constants in VASP (97 atoms): 435 s on 16 vCPUs (AMD EPYC).", "r²SCAN+rVV10 elastic constants in VASP, 6 runs (97 to 103 atoms): 572 to 1,318 s each on 16 vCPUs (AMD EPYC, Intel Xeon).", "HSE06 levels in VASP, 4 runs (97 to 103 atoms): 154 to 352 s each on 16 vCPUs (AMD EPYC, Intel Xeon).", "r²SCAN optical spectrum in VASP, 4 runs (97 to 103 atoms): 386 to 902 s each on 16 vCPUs (AMD EPYC, Intel Xeon).", "r²SCAN response to a field in VASP, with no result, 3 runs: 59 to 126 s each on 16 vCPUs (AMD EPYC, Intel Xeon)."]}